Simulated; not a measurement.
{"formula": "CuZn2GaTe4", "space_group": "I-42m", "property": "vacancy", "of": {"defect": "Zn vacancy", "charge": 0}, "method": {"name": "r²SCAN+rVV10 supercell, relaxed in a fixed cell", "program": "dft", "known_error": "In 25 pure metals the vacancy's energy was 0.3 eV from the measured one on average and up to 1.1 eV off, and five vacancies other than O's in compounds with a gap were 0.2 to 1.1 eV too low; no alloy or metallic compound was checked, and of magnetic compounds only two oxides, whose O vacancies were 0.3 and 0.9 eV too high."}, "notes": ["It is in a supercell of 64 atoms that repeats every 12.1 Å.", "In the compound the chemical potential of Zn is at most its element's, and wherever it is lower, the vacancy costs less by as much.", "This functional tends to spread holes that may really be localised, with a distortion and a deep level, and no starting structure was made to localise a single one.", "Only the neutral defect was calculated, though in a crystal with a gap a charged one may cost less.", "The values leave out spin–orbit coupling.", "The remaining notes are on the crystal's structure and ground state.", "r²SCAN+rVV10 puts Cu's and Ag's filled d levels too high, so such a compound's gap is typically 0.6 to 1.1 eV too narrow, and can close.", "With spin–orbit coupling a gap in r²SCAN+rVV10 is usually too narrow, so it needn't be nearer the real one than the gap without."], "caution": "Some of these results are doubtful; see the notes after them.", "values": {"formation_energy_with_its_atom_put_in_its_element_eV": 1.66, "the_same_with_no_atom_moved_eV": 2.07, "element_as": "hcp Zn (space group P6_3/mmc)", "change_of_net_moment_muB": 0.0}, "structure": {"cell": {"a": 6.041, "c": 12.051}, "sites": [["Cu", "2a", 0, 0, 0], ["Zn", "4d", 0, 0.5, 0.25], ["Ga", "2b", 0, 0, 0.5], ["Te", "8i", 0.245, 0.245, 0.1228]], "relaxed_in": "r²SCAN+rVV10", "starting_structure": "a calculated one from the Materials Project"}, "ground_state": {"method": "r²SCAN+rVV10", "program": "dft", "energy_above_hull_meV_per_atom": 5, "magnetic_order": "none"}, "notes_on_the_results": {"notes": ["Relaxing moves the nearest atoms: 4 Te by 0.20 Å inwards.", "The crystal's gap in r²SCAN+rVV10 is 1.18 eV, and the vacancy leaves 2.0 holes in the valence band or near it. Electrons or holes crowd the band of so small a cell, and an estimate of that, 0.18 eV, has been taken off the energy. Even so, the vacancy's energy can lie 0.5 eV from a lone one's.", "A learned potential (PET-OMat) gave DFT its first guess, and found no other low minimum by pushing the atoms around this vacancy. Two further starting structures for DFT had a new bond between two of the vacancy's anions. Those gave no clearly lower form."]}, "run_times": {"this_property": ["The learned potential PET-OMat, relaxations of a supercell with a vacancy (63 atoms, 1 defect position): 48 s on 16 vCPUs (AMD EPYC).", "r²SCAN+rVV10 relaxation in a fixed cell, 4 runs (9 k-points): from 38 s (64 atoms, 4 steps) to 1.9 min (63 atoms, 9 steps) on 16 vCPUs (AMD EPYC), summing to 4.6 min.", "r²SCAN+rVV10 single point, 7 runs (63 atoms): from 32 s (16 k-points) to 1.7 min (9 k-points, spin-polarised) on 16 vCPUs (AMD EPYC), summing to 8.5 min.", "r²SCAN+rVV10 single point, 3 runs: from 10 s (8 atoms, 72 k-points) to 81 s (63 atoms, 9 k-points) on 4 vCPUs (Intel Xeon 6975P-C), summing to 1.7 min.", "Together these used 3.8 vCPU-hours.", "Its runs, timed or not, include those on the perfect crystal, but not any shared ones behind its element's energy."]}}